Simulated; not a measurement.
{"formula": "Cs3Ce2BiSe6", "space_group": "C2/m", "property": "relaxed structure and formation energy", "method": {"name": "r²SCAN+rVV10", "program": "dft", "known_error": "On compounds with a large volume per atom in our tests, it missed measured formation enthalpies by 0.06 eV per atom and volumes by 1.7% on average. Its competing phases and elements may have used any of our builds. Put on one zero, their energies agreed within 0.13 meV per atom in nine of ten, but about one magnetic run in fifty ended in another state."}, "notes": ["A learned potential took the relaxation's first steps, and DFT finished it. No distortion of lower symmetry was looked for, except any that an order of spins or orbitals brings, so the crystal may be unstable against one.", "The hull is built from a list of measured and predicted phases of these elements, in the same method. Most of those were relaxed by a learned potential and then loosely by DFT, which in a few left the potential's cell as it was.", "Without spin–orbit coupling, which lowers free atoms of Tl, Pb, Bi and Po, the cohesive energy is too high.", "A label such as Cs1 counts that element's sites, in the structure's order.", "The formation energy is relative to bcc Cs, fcc Ce, rhombohedral Bi and trigonal Se.", "Our list of phases has no other structure of this formula, so none was compared.", "r²SCAN leaves the 4f electron of trivalent Ce at the Fermi level, which can make an insulator a metal. A partly filled 4f shell has several states in r²SCAN, and a calculation can end in one that is up to 0.1 eV per atom above the lowest.", "r²SCAN+rVV10 can choose the wrong magnetic order, or give one to a crystal that really has none.", "The moment on Ce is the spin alone, without the orbital moment, which opposes the spin and is usually larger."], "caution": "Some of these results are doubtful; see the notes after them.", "structure": {"cell": {"a": 7.583, "b": 13.132, "c": 8.689, "beta": 106.9}, "sites": [["Cs", "2a", 0, 0, 0], ["Cs", "4g", 0, 0.3339, 0], ["Ce", "4h", 0, 0.1668, 0.5], ["Bi", "2d", 0, 0.5, 0.5], ["Se", "4i", 0.2325, 0, 0.6924], ["Se", "8j", 0.2299, 0.3343, 0.6924]], "relaxed_in": "r²SCAN+rVV10", "before_relaxation": {"source": "a calculated one from the Alexandria database", "space_group": "C2/m", "cell": {"a": 7.675, "b": 13.291, "c": 8.746, "beta": 106.99}, "sites": [["Cs", "2a", 0, 0, 0], ["Cs", "4g", 0, 0.3347, 0], ["Ce", "4h", 0, 0.1668, 0.5], ["Bi", "2d", 0, 0.5, 0.5], ["Se", "4i", 0.2294, 0, 0.6897], ["Se", "8j", 0.2302, 0.3332, 0.6901]]}}, "values": {"formation_energy_eV_per_atom": -1.657, "energy_above_hull_meV_per_atom": 0, "cohesive_energy_eV_per_atom": 4.14, "band_gap_eV": 0.94, "gap_is_direct": false, "least_direct_gap_eV": 0.96, "density_g_per_cm3": 5.46, "volume_Å3_per_atom": 34.49, "magnetic_order": "ferromagnetic", "kind_of_order_is_decided_in_this_method": false, "net_moment_μB_per_formula_unit": 2.0, "dimensions_of_bonding": 3, "is_polar": false, "nearest_neighbours_Å": {"Bi–Se": 2.98, "Ce–Se": 3.0, "Cs–Se": 3.59}, "neighbours": {"Cs1": "6 Se (4 at 3.59 and 2 at 3.60 Å)", "Cs2": "6 Se (4 at 3.59 and 2 at 3.61 Å)", "Ce": "6 Se at 3.00 Å [CeSe₆ octahedron, angles 85 to 94°]", "Bi": "6 Se at 2.98 Å [BiSe₆ octahedron, angles 86 to 94°]", "Se1": "1 Bi at 2.98 Å, 2 Ce at 3.00 Å and 3 Cs (2 at 3.59 and 1 at 3.60 Å)", "Se2": "1 Bi at 2.98 Å, 2 Ce at 3.00 Å and 3 Cs (2 at 3.59 and 1 at 3.61 Å)"}, "lowest_mixture_of_other_formulas": [{"formula": "CsCeSe2", "space_group": "R-3m", "share_of_atoms": 0.667, "formation_energy_eV_per_atom": -2.023, "structure_is_by_analogy": true}, {"formula": "CsBiSe2", "space_group": "R-3m", "share_of_atoms": 0.333, "formation_energy_eV_per_atom": -0.924, "structure_is_by_analogy": true}], "energy_above_that_mixture_meV_per_atom": 0}, "notes_on_the_results": {"notes": ["Through its 6 Se, Ce shares edges with 3 Ce and 3 Bi. Through its 6 Se, Bi shares edges with 6 Ce. That count leaves out Cs.", "The magnetic order is undecided, since the states that were compared may fill their orbitals differently.", "The band gap is indirect, from the zone-boundary point k = (0, 0, 0.5) to the zone-boundary point k = (0.5, 0.5, 0). Both edges of the gap belong to the majority spin. The least direct gap within one spin lies at a point near k = (0, 0.67, 0.5). The calculation leaves out spin–orbit coupling, which may narrow or close its gap. In our tests on 266 insulators with bismuth, it took 0.45 eV off the gap in the median, and up to 1.7. Here k is in the reciprocal axes of the conventional cell.", "Its bands and formation energy have no values with spin–orbit coupling, since the further runs for that didn't find the crystal's gap again, even without the coupling. In r²SCAN+rVV10 their gaps are 0.71 eV with it and 0.38 eV without it, on their own k-mesh.", "Beside the open 4f shell of trivalent Ce, the gap in r²SCAN+rVV10 usually opens at the 4f levels, and one of this size was typically a third of HSE06's in our tests."]}, "run_times": {"relaxation_and_ground_state": ["The learned potential PET-MAD, first guess at the structure, which DFT may not use (12 atoms): 12 s on 4 vCPUs (Intel Xeon).", "r²SCAN+rVV10 single point (12 atoms, 3×3×3 k-mesh, spin-polarised): 5.6 min on 4 vCPUs (Intel Xeon).", "r²SCAN+rVV10 single point, 14 runs (spin-polarised): from 30 s (24 atoms, 24 k-points, light settings) to 23 min (24 atoms, 54 k-points) on 16 vCPUs (Intel Xeon), summing to 59 min.", "r²SCAN+rVV10 relaxation, 2 runs (spin-polarised, 4 steps): 3.0 min (12 atoms, 48 k-points) and 7.9 min (24 atoms, 54 k-points) on 16 vCPUs (Intel Xeon).", "r²SCAN+rVV10 single point (12 atoms, 48 k-points, light settings): 24 s on 4 vCPUs (Intel Xeon).", "r²SCAN+rVV10 single point, 4 runs (24 atoms, spin-polarised, light settings): from 44 s (24 k-points) to 57 s (32 k-points) on 16 vCPUs (Intel Xeon), summing to 3.3 min.", "r²SCAN+rVV10 single point with band energies, 3 runs (12 atoms, spin-polarised): from 2.6 min (30 k-points, bands at 17 k-points) to 3.6 min (100 k-points, bands at 121 k-points) on 16 vCPUs (Intel Xeon), summing to 9.2 min.", "r²SCAN+rVV10+SOC single point with band energies, 2 runs (12 atoms, 30 k-points): 6.2 min (bands at 17 k-points) and 18 min (with a search for the band edges over many further k-points) on 16 vCPUs (Intel Xeon).", "Together these used 29 vCPU-hours."]}}